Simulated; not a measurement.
{"formula": "MgZnIn2", "space_group": "P4/mmm", "property": "orbital make-up of the electronic states", "method": {"name": "r²SCAN, with Löwdin's projections of the states", "program": "our DFT code", "known_error": "In our tests on 61 crystals, our DFT code and VASP agreed within 0.05 eV on a centre and 1 point on a share nine times in ten, but another choice of orbitals often changes a share by 10 to 60% of itself, and typically moves a centre by 0.1 eV, or by 0.3 for an early metal's d and 0.7 for a metal's p."}, "notes": ["Our DFT code projects the states on free atoms' orbitals, made orthogonal by Löwdin's method, and our own script averages over energy, so counts and shares are approximate.", "A shell's centre is the mean energy of the middle 80% of its filled states, over all its element's atoms, and its marks are the means around their 10% and 90% points. Its count includes its share of the bonds, so a formally empty shell has one too.", "In our tests against measurement (in arXiv:1505.05245 and arXiv:2007.11150), r²SCAN put the d states of Zn and Cd 1.6 to 3.2 eV too high.", "Energies are from the Fermi level, and states are counted down to −17 eV. A shell may have gaps between its marks, so its centre is a mean and needn't be a level. Weight in a distant band can pull a mark far out, and the centre too.", "Densities of states are of both spins, and are converged to about 5%, except beside narrow peaks and in dips. Those at the Fermi level are averaged over about 0.1 eV, so beside a steep edge they take in its tail.", "The rest of the states lies in shells that aren't named, such as most elements' outer s, or in no orbital, as between the atoms. Most metals' empty p shells aren't projected on, so their neighbours' counts and shares take in part of that weight.", "These states are calculated without spin–orbit coupling, which would split In 5p."], "values": {"filled_shells": {"Zn 3d": {"electrons_per_atom": 10.0, "centre_eV": -7.63, "lower_mark_eV": -7.8, "upper_mark_eV": -7.5}, "In 5s": {"electrons_per_atom": 1.4, "centre_eV": -5.47, "lower_mark_eV": -8.9, "upper_mark_eV": -1.4}, "In 5p": {"electrons_per_atom": 2.6, "centre_eV": -3.45, "lower_mark_eV": -7.6, "upper_mark_eV": -0.7}}, "states_at_the_fermi_level_per_eV_per_atom": 0.34, "mean_states_per_eV_per_atom_in_ranges_from_the_fermi_level": {"−1.5 to 0 eV": 0.34, "−0.3 to 0 eV": 0.36, "0 to 0.3 eV": 0.39, "0 to 1.5 eV": 0.38}, "shares_at_the_fermi_level_percent": {"In 5p": 52, "In 5s": 16, "Zn 3d": 1, "the rest": 31}, "states_at_the_fermi_level_per_eV_per_atom_of_its_element": {"Zn 3d": 0.008, "In 5s": 0.11, "In 5p": 0.36}}, "structure": {"cell": {"a": 4.414, "c": 4.35}, "sites": [["Mg", "1a", 0, 0, 0], ["Zn", "1c", 0.5, 0.5, 0], ["In", "2e", 0, 0.5, 0.5]], "relaxed_in": "r²SCAN", "starting_structure": "a calculated one from the Alexandria database"}, "ground_state": {"method": "r²SCAN", "program": "our DFT code", "energy_above_hull_meV_per_atom": 88, "magnetic_order": "none"}, "notes_on_the_results": {"notes": ["Within 1.5 eV of the Fermi level the density of states, per eV and atom and averaged over about 0.1 eV, is highest (0.45) at +1.35 eV. Within 1.5 eV of the Fermi level it is lowest (0.32) at −0.65 eV."]}, "run_times": {"this_property": ["Our DFT code, r²SCAN single point with density of states (4 atoms, 8×8×8 k-mesh, 15×15×15 k-mesh for the density of states): 29 s on 4 vCPUs (Intel Xeon)."]}}